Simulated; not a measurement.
{"formula": "CsKNa2I4", "space_group": "P2/m", "property": "refractive index and optical absorption", "method": {"name": "r²SCAN with spin–orbit coupling, by independent particles, with the shift that would give HSE06's gap without the coupling, and without excitons, local fields or phonons", "program": "dft", "known_error": "In our tests it missed 15 measured gaps of compounds of Tl, Pb or Bi by 0.4 eV on average, mostly too low, and eight refractive indices were 4% too high."}, "notes": ["Each transition is smeared by 0.1 eV, which limits how well an onset is placed.", "The onsets rest on HSE06's gap, which is too narrow in such halides, and leave out excitons, which lower a real edge and so take back part of that error. In our tests on five, that gap lay from 1.5 eV under the measured edge of absorption to 0.3 above it.", "The remaining notes are on the crystal's structure and ground state.", "The gap of a halide in r²SCAN+rVV10 is typically 25 to 35% too narrow, by our tests.", "With spin–orbit coupling a gap in r²SCAN+rVV10 is usually too narrow, so it needn't be nearer the real one than the gap without."], "values": {"refractive_index_at_long_wavelengths": 1.78, "electronic_permittivity": 3.18, "refractive_index_at_589_nm": 1.83, "refractive_index_at_589_nm_by_polarisation": {"along b": 1.82, "at 4° from a": 1.83, "nearly perpendicular to the ab plane": 1.84}, "birefringence_at_long_wavelengths": 0.012, "birefringence_at_589_nm": 0.013, "abbe_number": 24, "onset_of_direct_absorption_at_1_per_μm_eV": 4.4, "onset_above_band_gap_eV": 0.05, "onset_of_direct_absorption_at_10_per_μm_eV": 5.44, "direct_absorption_at_589_nm_per_μm": 0, "efficiency_of_an_ideal_solar_cell_0.5_μm_thick_by_direct_absorption_percent": 0.0}, "structure": {"cell": {"a": 8.357, "b": 4.781, "c": 8.602, "beta": 108.61}, "sites": [["Cs", "1a", 0, 0, 0], ["K", "1e", 0.5, 0.5, 0], ["Na", "1f", 0, 0.5, 0.5], ["Na", "1g", 0.5, 0, 0.5], ["I", "2m", 0.2508, 0, 0.7178], ["I", "2n", 0.2754, 0.5, 0.2916]], "relaxed_in": "r²SCAN+rVV10", "starting_structure": "a calculated one from the Alexandria database"}, "ground_state": {"method": "r²SCAN+rVV10", "program": "dft", "energy_above_hull_meV_per_atom": 42, "magnetic_order": "none"}, "notes_on_the_results": {"notes": ["Every transition is moved up by 0.34 eV, which without the coupling would make the least direct gap 4.65 eV, as in HSE06. The coupling narrows r²SCAN's least direct gap by 0.30 eV, to 4.01 eV, which the shift makes 4.35 eV. It narrows r²SCAN's band gap by 0.30 eV, and the same change turns the 4.65 eV in HSE06 into 4.35 eV.", "The polarisations' onsets lie close together: their spread, from where one reaches 1 per μm to where all do, is 0.03 eV.", "Up to 11 eV, the mean ε₂, smoothed by 0.1 eV, has peaks of 4.9 at 6.7 eV and 5.2 at 8.4 eV.", "Without the coupling, by the same functional and shift, absorption would reach 1 per μm at 4.69 eV, which is 0.04 eV above its band gap of 4.65 eV; the index at 589 nm would be 1.83; the Abbe number would be 25.3; a film's efficiency would be 0.0%."]}, "run_times": {"this_property": ["r²SCAN single point, 2 runs (8 atoms): 5 s (32 k-points) and 26 s (120 k-points) on 4 vCPUs.", "r²SCAN single point with band energies (8 atoms, 32 k-points, bands at 88 k-points): 11 s on 16 vCPUs (Intel Xeon).", "r²SCAN single point with band energies (8 atoms, 32 k-points, bands at 5 k-points): 7 s on 4 vCPUs (AMD EPYC).", "HSE06 single point (8 atoms, 16 k-points): 10 s on 16 vCPUs (Intel Xeon).", "r²SCAN+SOC single point with band energies (8 atoms, 32 k-points, with a search for the band edges over many further k-points): 11 s on 16 vCPUs (Intel Xeon).", "r²SCAN+SOC single point with independent-particle optics (8 atoms, 45 k-points, 1,215-point k-mesh for the optics, 214 bands): 7.4 min on 16 vCPUs (Intel Xeon).", "r²SCAN single point with independent-particle optics (8 atoms, 45 k-points, 1,215-point k-mesh for the optics, 107 bands): 71 s on 16 vCPUs (Intel Xeon).", "r²SCAN single point with independent-particle optics (8 atoms, 54 k-points, 107 bands, k·p interpolation between the k-points): 2.9 min on 4 vCPUs (Intel Xeon).", "Together these used 2.7 vCPU-hours."]}}